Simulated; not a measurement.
{"formula": "Sr2TiO(PO4)2", "space_group": "Cc", "property": "electric field gradients and quadrupole couplings", "method": {"name": "r²SCAN", "program": "dft", "known_error": "In our tests on 74 crystals, 83 quadrupole couplings of various elements lay typically 10% from the measured ones, and within 25% four times in five, though small ones can be far off."}, "notes": ["The gradients are for atoms at rest. Vzz is the tensor's principal value of largest size. A coupling is the size of eQVzz/h, for the isotope's tabulated quadrupole moment Q (Stone, IAEA, INDC(NDS)-0833, 2021). A site's number counts its element's sites in the structure's order.", "The remaining notes are on the crystal's structure and ground state.", "In a wide-gap oxide of Ti, V, Nb, Ta, Mo or W, the gap in r²SCAN is typically 0 to 15% below the measured edge of absorption, by our tests."], "caution": "Some of these results are doubtful; see the notes after them.", "structure": {"cell": {"a": 7.376, "b": 15.866, "c": 6.767, "beta": 120.54}, "sites": [["Sr", "4a", -0.0018, 0.0444, -0.0021], ["Sr", "4a", 0, 0.3758, 0.5], ["Ti", "4a", 0.2342, 0.2474, 0.2357], ["P", "4a", -0.0007, 0.1626, 0.5003], ["P", "4a", -0.0006, 0.4236, 0.0001], ["O", "4a", 0.0017, 0.2075, 0.0037], ["O", "4a", 0.11, 0.1068, 0.7135], ["O", "4a", 0.1219, 0.3643, 0.214], ["O", "4a", 0.1563, 0.2224, 0.4769], ["O", "4a", 0.1628, 0.4769, 0.9858], ["O", "4a", 0.3371, 0.0233, 0.5168], ["O", "4a", 0.3433, 0.2771, 0.0221], ["O", "4a", 0.3774, 0.1349, 0.2853], ["O", "4a", 0.3889, 0.3935, 0.7876]], "relaxed_in": "r²SCAN", "starting_structure": "a calculated one from the Materials Project"}, "values": {"sites": {"Sr1": {"Vzz_1e21_V_per_m2": 6.18, "asymmetry": 0.65, "isotope": "87Sr", "quadrupole_coupling_size_MHz": 45.6, "highest_NQR_line_MHz": 7.33}, "Sr2": {"Vzz_1e21_V_per_m2": -5.49, "asymmetry": 0.03, "isotope": "87Sr", "quadrupole_coupling_size_MHz": 40.5, "highest_NQR_line_MHz": 6.74}, "Ti": {"Vzz_1e21_V_per_m2": -9.51, "asymmetry": 0.04, "Vzz_axis": "towards a neighbouring O", "isotope": "49Ti", "quadrupole_coupling_size_MHz": 56.8, "highest_NQR_line_MHz": 12.2}, "P1": {"Vzz_1e21_V_per_m2": 2.35, "asymmetry": 0.83}, "P2": {"Vzz_1e21_V_per_m2": 3.24, "asymmetry": 0.96}, "O1": {"Vzz_1e21_V_per_m2": 1.13, "asymmetry": 0.54, "isotope": "17O", "quadrupole_coupling_size_MHz": 0.698, "highest_NQR_line_MHz": 0.199}, "O2": {"Vzz_1e21_V_per_m2": 8.35, "asymmetry": 0.29, "isotope": "17O", "quadrupole_coupling_size_MHz": 5.17, "highest_NQR_line_MHz": 1.53}, "O3": {"Vzz_1e21_V_per_m2": 8.69, "asymmetry": 0.27, "isotope": "17O", "quadrupole_coupling_size_MHz": 5.38, "highest_NQR_line_MHz": 1.59}, "O4": {"Vzz_1e21_V_per_m2": 9.02, "asymmetry": 0.16, "isotope": "17O", "quadrupole_coupling_size_MHz": 5.58, "highest_NQR_line_MHz": 1.67}, "O5": {"Vzz_1e21_V_per_m2": 8.17, "asymmetry": 0.13, "isotope": "17O", "quadrupole_coupling_size_MHz": 5.06, "highest_NQR_line_MHz": 1.51}, "O6": {"Vzz_1e21_V_per_m2": 8.16, "asymmetry": 0.13, "isotope": "17O", "quadrupole_coupling_size_MHz": 5.05, "highest_NQR_line_MHz": 1.51}, "O7": {"Vzz_1e21_V_per_m2": 9.13, "asymmetry": 0.18, "isotope": "17O", "quadrupole_coupling_size_MHz": 5.65, "highest_NQR_line_MHz": 1.68}, "O8": {"Vzz_1e21_V_per_m2": 8.8, "asymmetry": 0.26, "isotope": "17O", "quadrupole_coupling_size_MHz": 5.45, "highest_NQR_line_MHz": 1.61}, "O9": {"Vzz_1e21_V_per_m2": 8.32, "asymmetry": 0.27, "isotope": "17O", "quadrupole_coupling_size_MHz": 5.15, "highest_NQR_line_MHz": 1.52}}}, "ground_state": {"method": "r²SCAN", "program": "dft", "energy_above_hull_meV_per_atom": 0, "magnetic_order": "none"}, "notes_on_the_results": {"notes": ["Among the atoms of Ti, Vzz lies along 2 different directions.", "Where the asymmetry is near 1, Vzz's sign and axis say little."]}, "run_times": {"this_property": ["r²SCAN single point with electric field gradients (28 atoms, 120 k-points): 20 s on 16 vCPUs (AMD EPYC)."]}}